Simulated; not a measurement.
{"formula": "NaNbO2", "space_group": "P6_3/mmc", "property": "Seebeck coefficient against doping and temperature", "of": {"carriers": "holes"}, "method": {"name": "Boltzmann equation at a constant relaxation time, on HSE06's bands with spin–orbit coupling, as our own script fitted them to its levels and r²SCAN's", "program": "The DFT code and BoltzTraP2 26.3.1", "known_error": "In our only tests with gaps over 1 eV in r²SCAN, on three oxides and TiCoSb, whose gaps reach 2.2 eV, it fell short of all 14 measured coefficients, typically by a third. Our checks add no k-points between the lines that a note describes, so a value can occasionally be off by several times what they show, above all where many bands cross near an edge, as in a supercell."}, "notes": ["Each mass is that of one parabolic band with as many holes and the same conductivity or Seebeck coefficient.", "The values without an axis are for grains of all orientations side by side.", "While one sign of carrier conducts, the coefficient depends on how the relaxation time changes with energy, and not on its length. The second set of values has scattering in proportion to the density of states, which in doped crystals missed measurements by more, nearly always falling short, and sometimes had the wrong sign.", "The highest power factor is sought among the dopings of 10¹⁷ to 10²¹ per cm³ that give the coefficient the carriers' own sign, and leave the Fermi level within 0.5 eV of the gap.", "Doping only moves the Fermi level in the static crystal's bands, which is crude at 10²¹ per cm³. Phonon drag and polarons are left out, and whether the crystal can be so doped or so heated isn't calculated.", "The remaining notes are on the crystal's structure and ground state.", "The gap in r²SCAN is typically 20 to 30% too narrow, by our tests."], "structure": {"cell": {"a": 2.957, "c": 11.507}, "sites": [["Na", "2a", 0, 0, 0], ["Nb", "2c", "1/3", "2/3", 0.25], ["O", "4f", "1/3", "2/3", 0.6367]], "relaxed_in": "r²SCAN", "starting_structure": "a measured one from the Crystallography Open Database"}, "values": {"net_doping_per_cm3": [1e+18, 1e+19, 1e+20, 1e+21], "seebeck_coefficient_microvolt_per_K": {"300 K": [452, 258, 96, 27], "600 K": [544, 348, 165, 55], "900 K": [603, 405, 217, 85]}, "seebeck_coefficient_with_scattering_by_density_of_states_microvolt_per_K": {"300 K": [403, 212, 61, -4], "600 K": [489, 293, 114, 4], "900 K": [540, 342, 154, 19]}, "seebeck_coefficient_by_axis_microvolt_per_K": {"a": {"300 K": [452, 258, 97, 30], "600 K": [546, 349, 167, 61], "900 K": [607, 409, 222, 92]}, "c": {"300 K": [450, 257, null, null], "600 K": [null, null, null, null], "900 K": [null, null, null, null]}}, "conductivity_over_relaxation_time_1e18_per_ohm_m_s": {"300 K": [0.04, 0.4, 3.8, 26], "600 K": [0.037, 0.37, 3.5, 25], "900 K": [0.034, 0.34, 3.3, 24]}, "conductivity_over_relaxation_time_by_axis_1e18_per_ohm_m_s": {"a": {"300 K": [0.051, 0.5, 4.7, 35], "600 K": [0.047, 0.47, 4.5, 34], "900 K": [0.043, 0.43, 4.2, 33]}, "c": {"300 K": [0.02, 0.2, null, null], "600 K": [null, null, null, null], "900 K": [null, null, null, null]}}, "fermi_level_below_the_valence_band_top_eV": {"300 K": [-0.07, -0.01, 0.1, 0.39], "600 K": [-0.2, -0.08, 0.07, 0.38], "900 K": [-0.35, -0.17, 0.03, 0.36]}, "conductivity_mass_in_electron_masses": {"300 K": [0.7, 0.7, 0.74, 1.1], "600 K": [0.75, 0.76, 0.79, 1.1], "900 K": [0.82, 0.83, 0.86, 1.2]}, "seebeck_mass_in_electron_masses": {"300 K": [0.72, 0.72, 0.74, 0.89], "600 K": [0.74, 0.74, 0.76, 0.92], "900 K": [0.78, 0.78, 0.8, 0.99]}, "highest_power_factor_over_relaxation_time_1e10_W_per_m_K2_s": {"300 K": 3.7, "600 K": 9.9, "900 K": 18}, "doping_at_that_power_factor_per_cm3": {"300 K": 5e+19, "600 K": 1e+20, "900 K": 4e+20}, "seebeck_coefficient_at_that_power_factor_microvolt_per_K": {"300 K": 137, "600 K": 139, "900 K": 131}, "gap_of_these_bands_eV": 2.26}, "ground_state": {"method": "r²SCAN", "program": "dft", "energy_above_hull_meV_per_atom": 0, "magnetic_order": "none"}, "notes_on_the_results": {"notes": ["The bands are r²SCAN's, corrected by a fit to HSE06's own levels at 47 k-points. Near the edges the fit misses a point that is left out of it by about 1 meV, on average.", "The bands have a gap of 2.26 eV, against a gap of 1.71 eV in r²SCAN with spin–orbit coupling.", "Within 0.3 eV of their top, the valence bands have maxima at Γ (one valley).", "The sums count the calculated bands' states within 1.2 eV of the band edges, with BoltzTraP2's limit on the Fermi function's argument (fd._FD_XMAX) set to 60. For the second set, our script finds the mean squared velocity at each energy in bins of 0.005 meV, on up to eight randomly shifted k-meshes.", "BoltzTraP2 interpolated the bands from 231 k-points that symmetry leaves distinct, and misses further points near the edges by about 2 meV. The crystal's lattice planes lie up to 11.5 Å apart, so each k-point near a band edge was put on a line of 16 across the zone, at right angles to those planes. As a check, the sums were repeated with lines of half as many, and with a Fourier series that is smoother from one line to the next, each time with other random shifts. That changes the given tables of Seebeck coefficients and conductivities by 5% or less, with a coefficient's size taken as at least 86 μV/K and at most 500. Any that it changes by over 5%, or doesn't give, is null, as is an axis's coefficient wherever its conductivity is. So is any mass or power factor that rests on one, or itself changes by over 10%, or whose best doping isn't settled."]}, "run_times": {"this_property": ["r²SCAN+SOC single point with band energies, 2 runs (8 atoms, 128 k-points): 8 s (bands at 63 k-points) and 8 s (bands at 84 k-points) on 16 vCPUs (AMD EPYC).", "r²SCAN+SOC single point with band energies (8 atoms, 128 k-points, bands at 16 k-points): 9 s on 4 vCPUs (AMD EPYC).", "Gaussian-process model of a hybrid's correction to the bands, 3 runs: 1 to 2 s each on 4 vCPUs (AMD EPYC), summing to 4 s.", "HSE06+SOC single point with band energies, 2 runs (8 atoms, 98 k-points, light settings): 41 s (bands at 18 k-points) and 44 s (bands at 13 k-points) on 16 vCPUs (AMD EPYC).", "r²SCAN+SOC single point with band energies (8 atoms, 128 k-points, bands at 122 k-points): 12 s on 16 vCPUs (Intel Xeon).", "BoltzTraP2, band interpolation and Boltzmann transport, 3 runs (8 atoms, 8 bands): from 17 s to 26 s (both of those: 231 irreducible k-points) on 4 vCPUs (AMD EPYC), summing to 62 s.", "BoltzTraP2, band interpolation and search for valleys (8 atoms, 8 bands, 115 irreducible k-points): 4 s on 4 vCPUs (AMD EPYC).", "Together these used 35 vCPU-minutes."]}}